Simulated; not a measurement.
{"formula": "Zn3BeTe4", "space_group": "P-43m", "property": "infrared spectrum", "method": {"name": "r²SCAN+rVV10, from the harmonic vibrations at Γ and the Born charges, with the response to a field in r²SCAN", "program": "dft", "known_error": "In our tests of r²SCAN on 200 measured infrared and Raman lines of 41 crystals, half of the frequencies were within 1.6% and nine in ten within 7%, soft ones worst, but no intensity was compared with a measurement."}, "notes": ["By symmetry, the optical modes are A1 + E, seen in Raman spectra alone; 4T2, seen in both Raman and infrared spectra; and 2T1, seen in neither.", "Only a few kinds of bond are examined in naming a mode's motion, so it may also stretch others.", "The lines are at their harmonic, transverse frequencies. Stability away from Γ wasn't calculated. Intensities are areas, averaged over directions and for a mole of the formula as it's written. A relative one has the largest as 100, and is null where symmetry forbids the line. Only the main shares of the kinetic energy are given.", "The values leave out spin–orbit coupling.", "The remaining notes are on the crystal's structure and ground state.", "The gap in r²SCAN+rVV10 is typically 20 to 30% too narrow, by our tests.", "With spin–orbit coupling a gap in r²SCAN+rVV10 is usually too narrow, so it needn't be nearer the real one than the gap without."], "values": {"infrared_active_lines": 4, "strongest_line_cm-1": 419, "its_intensity_km_per_mol": 883, "total_intensity_km_per_mol": 1639, "highest_polar_longitudinal_frequency_cm-1": 431, "lines": [{"frequency_cm-1": 58, "symmetry": "T1", "relative_intensity": null, "raman_active": false, "kinetic_energy": "Te 55%, Zn 45%"}, {"frequency_cm-1": 72, "symmetry": "T2", "relative_intensity": 1, "raman_active": true, "kinetic_energy": "Te 69%, Zn 29%"}, {"frequency_cm-1": 143, "symmetry": "A1", "relative_intensity": null, "raman_active": true, "kinetic_energy": "Te 100%"}, {"frequency_cm-1": 152, "symmetry": "E", "relative_intensity": null, "raman_active": true, "kinetic_energy": "Te 100%"}, {"frequency_cm-1": 178, "symmetry": "T2", "relative_intensity": 17, "raman_active": true, "kinetic_energy": "Zn 61%, Te 39%", "motion": "stretches Zn–Te"}, {"frequency_cm-1": 187, "symmetry": "T1", "relative_intensity": null, "raman_active": false, "kinetic_energy": "Zn 55%, Te 45%", "motion": "stretches Zn–Te"}, {"frequency_cm-1": 187, "symmetry": "T2", "relative_intensity": 68, "raman_active": true, "kinetic_energy": "Zn 81%, Te 19%", "motion": "stretches Zn–Te"}, {"frequency_cm-1": 419, "symmetry": "T2", "relative_intensity": 100, "raman_active": true, "kinetic_energy": "Be 96%", "motion": "stretches Be–Te"}]}, "structure": {"cell": {"a": 5.972}, "sites": [["Zn", "3c", 0, 0.5, 0.5], ["Be", "1a", 0, 0, 0], ["Te", "4e", 0.2393, 0.2393, 0.2393]], "relaxed_in": "r²SCAN+rVV10", "starting_structure": "a calculated one, made by putting other elements into a structure from the Materials Project or the Crystallography Open Database and relaxing it with the learned potential PET-OMat"}, "ground_state": {"method": "r²SCAN+rVV10", "program": "dft", "energy_above_hull_meV_per_atom": 12, "magnetic_order": "none"}, "notes_on_the_results": {"notes": ["The Born charges, as means over directions and each element's atoms, are 1.97 for Zn, 1.56 for Be and −1.87 for Te. A flat surface's strongest phonon polariton, at which the permittivity is −1, lies at 430 cm⁻¹."]}, "run_times": {"this_property": ["r²SCAN+rVV10 finite-difference Γ-point phonons with their ground state (8 atoms, 5×5×5 k-mesh): 64 s on 4 vCPUs (Intel Xeon 6975P-C).", "r²SCAN DFPT permittivity and Born charges with their ground state (8 atoms, 5×5×5 k-mesh, further k-points of its own for the field's response): 41 s on 4 vCPUs (Intel Xeon 6975P-C).", "Together these used 7.0 vCPU-minutes."]}}